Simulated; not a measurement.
{"formula": "Ba2Bi4Sb", "space_group": "I4/mmm", "property": "orbital make-up of the electronic states", "method": {"name": "r²SCAN+rVV10, with Löwdin's projections of the states", "program": "our DFT code", "known_error": "In our tests on 61 crystals, our DFT code and VASP agreed within 0.05 eV on a centre and 1 point on a share nine times in ten, but another choice of orbitals often changes a share by 10 to 60% of itself, and typically moves a centre by 0.1 eV, or by 0.3 for an early metal's d and 0.7 for a metal's p."}, "notes": ["Our DFT code projects the states on free atoms' orbitals, made orthogonal by Löwdin's method, and our own script averages over energy, so counts and shares are approximate.", "A shell's centre is the mean energy of the middle 80% of its filled states, over all its element's atoms, and its marks are the means around their 10% and 90% points. Its count includes its share of the bonds, so a formally empty shell has one too.", "Energies are from the Fermi level, and states are counted down to −17 eV. A shell may have gaps between its marks, so its centre is a mean and needn't be a level. Weight in a distant band can pull a mark far out, and the centre too.", "Densities of states are of both spins, and are converged to about 5%, except beside narrow peaks and in dips. Those at the Fermi level are averaged over about 0.1 eV, so beside a steep edge they take in its tail.", "The rest of the states lies in shells that aren't named, such as most elements' outer s, or in no orbital, as between the atoms. Most metals' empty p shells aren't projected on, so their neighbours' counts and shares take in part of that weight.", "The empty d shell of Ba is projected on for the shares, and not for the counts.", "The d shell of Ba is wide enough to take in part of the neighbours' states, so its weight at the Fermi level can be too high.", "These states are calculated without spin–orbit coupling, which would split Ba 5p, Bi 6p and Sb 5p."], "values": {"filled_shells": {"Ba 5p": {"electrons_per_atom": 6.0, "centre_eV": -13.63, "lower_mark_eV": -13.8, "upper_mark_eV": -12.8}, "Bi 6s": {"electrons_per_atom": 1.9, "centre_eV": -10.52, "lower_mark_eV": -11.9, "upper_mark_eV": -7.7}, "Bi 6p": {"electrons_per_atom": 3.6, "centre_eV": -2.06, "lower_mark_eV": -5.2, "upper_mark_eV": -0.5}, "Sb 5s": {"electrons_per_atom": 1.9, "centre_eV": -8.87, "lower_mark_eV": -10.2, "upper_mark_eV": -5.9}, "Sb 5p": {"electrons_per_atom": 3.7, "centre_eV": -2.27, "lower_mark_eV": -5.2, "upper_mark_eV": -0.4}}, "states_at_the_fermi_level_per_eV_per_atom": 0.62, "mean_states_per_eV_per_atom_in_ranges_from_the_fermi_level": {"−1.5 to 0 eV": 0.62, "−0.3 to 0 eV": 0.65, "0 to 0.3 eV": 0.55, "0 to 1.5 eV": 0.47}, "shares_at_the_fermi_level_percent": {"Bi 6p": 58, "Sb 5p": 19, "Ba 5d": 15, "Bi 6s": 4, "Sb 5s": 1, "the rest": 3}, "states_at_the_fermi_level_per_eV_per_atom_of_its_element": {"Ba 5d": 0.32, "Bi 6s": 0.04, "Bi 6p": 0.63, "Sb 5s": 0.046, "Sb 5p": 0.82}}, "structure": {"cell": {"a": 6.864, "c": 10.808}, "sites": [["Ba", "4c", 0, 0.5, 0], ["Bi", "8f", 0.25, 0.25, 0.25], ["Sb", "2a", 0, 0, 0]], "relaxed_in": "r²SCAN+rVV10", "starting_structure": "a calculated one from the Alexandria database"}, "ground_state": {"method": "r²SCAN+rVV10", "program": "our DFT code", "energy_above_hull_meV_per_atom": 140, "magnetic_order": "none"}, "notes_on_the_results": {"notes": ["Within 1.5 eV of the Fermi level the density of states, per eV and atom and averaged over about 0.1 eV, is highest (0.77) at −1.15 eV. Within 1.5 eV of the Fermi level it is lowest (0.35) at +1.40 eV."]}, "run_times": {"this_property": ["Our DFT code, r²SCAN+rVV10 single point with density of states, 2 runs (7 atoms, 7×7×7 k-mesh, 12×12×12 k-mesh for the density of states): 22 to 25 s each on 16 vCPUs (AMD EPYC).", "Of these, the runs added for the analysis of the shells (methods run: r²SCAN+rVV10) used 6.7 vCPU-minutes.", "Of these, the runs added for the analysis of the Fermi level (methods run: r²SCAN+rVV10) used 5.9 vCPU-minutes.", "A calculation may also rest on runs that weren't added for it."]}}